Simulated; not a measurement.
{"formula": "C6H7IN2S", "space_group": "P-1", "property": "refractive index and optical absorption", "method": {"name": "r²SCAN+rVV10 by independent particles, moved to HSE06's gap, without excitons, local fields, phonons or spin–orbit coupling", "program": "dft", "known_error": "In our tests on three crystals of molecules or rare-gas atoms the refractive index was 6 to 9% too high, partly because their relaxed cells are denser than the measured ones."}, "notes": ["Local fields, which are strong in a molecule or a molecular ion, would lower the index most along its bonds, and can halve the birefringence. If p, d or f levels of I form a band edge, spin–orbit coupling mixes them, which can brighten a weak or forbidden transition, though not one that parity forbids, and can shrink the spread between polarisations.", "The onsets rest on HSE06's gap, which is too narrow in such crystals, and leave out excitons, which lower a real edge and so take back much of that error, or reverse it. In our two tests, that gap lay 0.3 and 0.4 eV above the measured edge of absorption.", "The remaining notes are on the crystal's structure and ground state.", "With spin–orbit coupling a gap in r²SCAN+rVV10 is usually too narrow, so it needn't be nearer the real one than the gap without."], "caution": "Some of these results are doubtful; see the notes after them.", "structure": {"cell": {"a": 4.339, "b": 8.051, "c": 12.619, "alpha": 101.42, "beta": 95.97, "gamma": 105.86}, "sites": [["C", "2i", 0.0088, 0.3787, 0.3413], ["C", "2i", 0.0335, 0.5735, 0.8396], ["C", "2i", 0.0807, 0.5291, 0.7325], ["C", "2i", 0.1419, 0.2414, 0.3075], ["C", "2i", 0.1812, 0.201, 0.1983], ["C", "2i", 0.2537, 0.1468, 0.3859], ["H", "2i", 0.0263, 0.5898, 0.5743], ["H", "2i", 0.0977, 0.5083, 0.9018], ["H", "2i", 0.1383, 0.2639, 0.05], ["H", "2i", 0.1851, 0.4227, 0.7078], ["H", "2i", 0.1709, 0.9214, 0.2648], ["H", "2i", 0.2911, 0.1013, 0.1636], ["H", "2i", 0.3655, 0.9192, 0.3928], ["N", "2i", 0.0946, 0.2941, 0.1299], ["N", "2i", 0.2706, 0.9865, 0.3437], ["S", "2i", 0.3679, 0.2475, 0.5195], ["I", "2i", 0.4128, 0.208, 0.8919]], "relaxed_in": "r²SCAN+rVV10", "starting_structure": "a measured one from the Crystallography Open Database"}, "values": {"refractive_index_at_long_wavelengths": 1.99, "electronic_permittivity": 3.97, "refractive_index_at_589_nm": 2.16, "refractive_index_at_589_nm_by_polarisation": {"at 17° from a": 1.89, "at 6° from b": 2.18, "nearly perpendicular to the ab plane": 2.38}, "birefringence_at_long_wavelengths": 0.375, "birefringence_at_589_nm": 0.494, "abbe_number": null, "onset_of_direct_absorption_at_1_per_μm_eV": 2.31, "onset_above_band_gap_eV": 0.11, "onset_of_direct_absorption_at_10_per_μm_eV": 2.85, "direct_absorption_at_589_nm_per_μm": 0, "efficiency_of_an_ideal_solar_cell_0.5_μm_thick_by_direct_absorption_percent": 14.3}, "ground_state": {"method": "r²SCAN+rVV10", "program": "dft", "energy_above_hull_meV_per_atom": 190, "magnetic_order": "none"}, "notes_on_the_results": {"notes": ["Every transition is moved up by 0.64 eV, which makes the least direct gap 2.23 eV, as in HSE06. The band gap in HSE06 is 2.20 eV, and without phonons nothing is absorbed between the two.", "The transition across r²SCAN+rVV10's least direct gap, at Γ, is weak: its Kane energy 2|p|²/m is 0.04 eV, as a mean over polarisations. The first transition at that point whose mean Kane energy is 1 eV or more lies 2.80 eV higher.", "Some polarisation reaches 1 per μm at 2.27 eV, and at 2.71 eV all of them do, a spread of 0.44 eV. The first polarisation lies at 53° from a and the last at 25° from a, 78° apart. In between, the strongest absorption falls back to 1.6 per μm, at 2.44 eV.", "Up to 9 eV, the mean ε₂, smoothed by 0.1 eV, has peaks of 3.5 at 3.4 eV, 4.1 at 5.4 eV, 3.3 at 6.5 eV and 3.9 at 8.2 eV.", "The mean index rises by 0.1893 from 656 to 486 nm, for an Abbe number of 6.1, which doesn't count, since the crystal absorbs at or near those wavelengths.", "Sunlight (AM1.5G) offers 10.5 mA/cm² above the band gap of 2.20 eV, of which a film 500 nm thick on a mirror, with no reflection at its front, absorbs 8.2. With only the radiative loss of a perfect absorber with that gap, a film's efficiency would be 14.3%.", "Spin–orbit coupling, which is left out, narrows the least direct gap by 0.18 eV, and may move the onsets by as much. The absorption at 589 nm could then be much stronger.", "The remaining notes are on the crystal's structure and ground state.", "In our tests on crystals of molecules, so narrow a gap in r²SCAN+rVV10 was typically 25 to 40% narrower than HSE06's, which may itself be too narrow."]}, "run_times": {"this_property": ["HSE06 single point with band energies (34 atoms, 30 k-points, bands at 6 k-points): 22 s on 32 vCPUs (AMD EPYC).", "r²SCAN+rVV10 single point with independent-particle optics (34 atoms, 48 k-points, 157 bands, k·p interpolation between the k-points): 27 s on 16 vCPUs (AMD EPYC).", "r²SCAN+rVV10 single point with independent-particle optics (34 atoms, 48 k-points, 1 k-point for the optics, 47 empty bands): 21 s on 16 vCPUs (AMD EPYC).", "Together these used 25 vCPU-minutes."]}}